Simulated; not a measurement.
{"formula": "V7Mo2", "space_group": "C2/m", "property": "magnetic moments under pressure", "method": {"name": "r²SCAN, from cells of slightly less and more volume with the shape and atoms relaxed, at 0 K", "program": "dft", "known_error": "In our tests of r²SCAN on three strongly magnetic metals, the net moment's fall with pressure was within 12% of the measured one in two of them, but three times too small in YFe₂, and in 29 crystals whose d ln m/d ln V was 1 or more, another meta-GGA found no magnetic order in half, and typically differed by a factor of two in the rest."}, "caution": "The crystal's structure or ground state is in some doubt; see the notes after the results.", "values": {"log_moment_slope_with_log_volume": null, "hydrostatic_bulk_modulus_GPa": 198}, "structure": {"cell": {"a": 9.497, "b": 3.026, "c": 9.058, "beta": 108}, "sites": [["V", "2a", 0, 0, 0], ["V", "4i", 0.0058, 0, 0.336], ["V", "4i", 0.3315, 0, 0.1138], ["V", "4i", 0.3357, 0, 0.4421], ["Mo", "4i", 0.3318, 0, 0.7774]], "relaxed_in": "r²SCAN", "starting_structure": "a guess, made by putting other elements into another crystal's structure, and relaxing or resizing it with learned potentials"}, "ground_state": {"method": "r²SCAN", "program": "dft", "energy_above_hull_meV_per_atom": 9, "magnetic_order": "ferromagnetic", "kind_of_order_is_decided_in_this_method": false}, "notes_on_the_results": {"notes": ["With 2% less and more volume (steps of 0.02 in ln V), and the shape and atoms relaxed, in the same magnetic order, the pressure changes by +4.28 and −3.64 GPa, which is a bulk modulus of 198 GPa. Each 1% of volume changes a by 0.38%, b by 0.33% and c by 0.32%, and the angles too.", "The moments are lost when squeezed, so no slope is given. From the squeezed cell to the stretched one, the integral of the spin density's size is 0.000, 0.091 and 0.243 μB per atom.", "The remaining notes are on the crystal's structure and ground state.", "The magnetic order is undecided, since the lowest states are too close to rank with confidence. DFT often gives a metal weak moments that the real one lacks, so this one's may not be real."]}, "run_times": {"this_property": ["r²SCAN relaxation in a fixed cell, 11 runs (9 atoms, 800 k-points, spin-polarised): from 46 s (2 steps) to 2.2 min (4 steps) on 16 vCPUs, summing to 15 min."]}}